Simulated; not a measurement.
{"formula": "Ce3Hf2ZrP6", "space_group": "C2/m", "property": "magnetic ground state among collinear orders", "method": {"name": "r²SCAN", "program": "dft", "known_error": "On compounds of Ce, Yb and the actinides in our tests, it told rightly whether a magnet has a net moment or is an antiferromagnet in 29 of 41, and gave moments to 30 of 43 that have no magnetic order. Its competing phases and elements may have used any of our builds. Put on one zero, their energies agreed within 0.13 meV per atom in nine of ten, but about one magnetic run in fifty ended in another state."}, "notes": ["The moments are spins alone, and a site's is that within a sphere whose radius is about 0.4 of its atom's shortest bond.", "A label such as Ce1 counts that element's sites, in the structure's order.", "The values with spin–orbit coupling rest on a further run, with no atom moved and the spins started along c. All the others leave it out. A small change in Ce's spin doesn't show that the coupling matters little.", "The polarisation is averaged over about 0.1 eV.", "r²SCAN leaves the 4f electron of trivalent Ce at the Fermi level, which can make an insulator a metal. A partly filled 4f shell has several states in r²SCAN, and a calculation can end in one that is up to 0.1 eV per atom above the lowest.", "r²SCAN can give a metal moments that are too large, or that the real one lacks, and can choose the wrong order.", "The moment on Ce is the spin alone, without the orbital moment, which opposes the spin and is usually larger."], "caution": "Some of these results are doubtful; see the notes after them.", "values": {"magnetic_order": "ferromagnetic", "kind_of_order_is_decided_in_this_method": false, "net_moment_μB_per_formula_unit": 2.67, "magnetisation_T": 0.12, "site_moments_μB": {"Ce1": 0.82, "Ce2": 0.82}, "spin_polarisation_at_fermi_level_percent": 44, "with_spin_orbit": {"sizes_of_spin_moments_μB": {"Ce": 0.79}, "net_spin_moment_μB_per_formula_unit": 2.62}, "without_it_on_the_same_k_points": {"sizes_of_spin_moments_μB": {"Ce": 0.82}, "net_spin_moment_μB_per_formula_unit": 2.74}, "list_of_orders": [{"order": "spins opposed in all of the Ce2–Ce2 pairs at 3.87 Å, half at 3.90 Å, all of the Ce1–Ce2 pairs at 3.91 Å and half at 6.88 Å", "energy_meV_per_magnetic_atom": -10.0}, {"order": "spins opposed in all of the Ce2–Ce2 pairs at 3.87 Å, half at 3.90 Å, none of the Ce1–Ce2 pairs at 3.91 Å and half at 6.88 Å", "energy_meV_per_magnetic_atom": -7.2}, {"order": "spins opposed in none of the Ce2–Ce2 pairs at 3.87 Å, none at 3.90 Å, none of the Ce1–Ce2 pairs at 3.91 Å and all at 6.88 Å", "energy_meV_per_magnetic_atom": -1.9}, {"order": "parallel spins", "energy_meV_per_magnetic_atom": 0}]}, "structure": {"cell": {"a": 6.729, "b": 11.685, "c": 6.893, "beta": 109.12}, "sites": [["Ce", "2a", 0, 0, 0], ["Ce", "4g", 0, 0.3342, 0], ["Hf", "4h", 0, 0.1669, 0.5], ["Zr", "2d", 0, 0.5, 0.5], ["P", "4i", 0.2382, 0, 0.7221], ["P", "8j", 0.2426, 0.3321, 0.7228]], "relaxed_in": "r²SCAN", "starting_structure": "a calculated one from the Alexandria database"}, "ground_state": {"method": "r²SCAN", "program": "dft", "energy_above_hull_meV_per_atom": 11}, "notes_on_the_results": {"notes": ["By their coarse meshes of k-points, the list's energies can be several meV off.", "The magnetic order is undecided, since the lowest states are too close to rank with confidence. One of them has opposed spins and no net moment, and the values are for another.", "This is the lowest state found from 15 collinear starts. The list's distances and energies, per Ce, are from rougher runs with fewer k-points, on the structure to which parallel spins first relaxed. With the two compared states relaxed and with the full k-points, the best other state lies 1.6 meV per Ce higher. The list leaves out further states, from −4.8 up.", "Parallel spins gain 5.8 meV per Ce by a distortion that changes the crystal's symmetry, to which an opposed order led, and the comparison allows for that. Much of that gain may come from another filling of the f orbitals, and not from the atoms' moves.", "A distortion to a lower symmetry strains the crystal by up to 0.2%, which is averaged out in the structure that is given."]}}